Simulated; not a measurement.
{"material": "amorphous Hf₀.₉Tb₀.₁O₁.₉₅ on monolayer WSe₂", "family": "amorphous insulators on monolayer channels", "design": {"channel": "WSe2", "host": "Hf", "guest": "Tb", "share": 0.1, "nitrogen": 0}, "what": "one cell of amorphous Hf₀.₉Tb₀.₁O₁.₉₅", "formula": "Hf32Tb4O70", "method": "Quenched from the melt with the learned potential PET-MAD, which also gave the vibrations, and relaxed with its cell in r²SCAN (our DFT code). The gap with vibrations is from one snapshot, so its difference from the gap at rest is noisy. A gap is at Γ. It passes over one filled level for every 20 anions, and up to as many empty ones that are spread over fewer than ten atoms. The optical permittivity is from r²SCAN in VASP.", "check_against_measurements": {"summary": "This method failed its check, against 20 barriers for holes by photoemission on MoS₂ and WS₂ of one or more layers. A change of insulator was 1.31 eV off (root mean square), where 0.5 was allowed and predicting no change gives 1.28. The values were 1.0 eV off, and the worst, one each of TiO₂ and ZnO, 2.5 eV. Three changes of channel on silica were 0.95 eV off, against 0.57. Six conduction edges by internal photoemission were from 0.4 eV too low to 1.4 eV too high. These figures are from before hydrogen was tethered to the anions in the melt. The channel's gap, which the barrier for electrons subtracts, is unchecked, as are the density, the permittivity and the bonds.", "properties": {}}, "known_limit": "Where our DFT code holds a lanthanide's 4f shell in the core, it uses pslibrary's PAW files with an added f projector. That projector was set by agreement with VASP, so a repeat in VASP isn't wholly independent.", "caveats": ["The learned potential treated Tb as Y. DFT has Tb with its 4f shell in the core, so the edges leave out any 4f levels.", "By our own rule, a cell is partly crystallised if its cations' strongest Bragg peak is over half a perfect crystal's. Glassy ones have 0.15 to 0.4 of it, and some lie between.", "The hybrid's gaps of these glasses can miss those of real films by about 2 eV either way. Silica's is 9.9 eV against a measured 8.9 (Afanas'ev and Stesmans, 2000)."], "quench_ps": 13.8, "partly_crystallised": false, "density_g_cm3": 8.825, "optical_permittivity_zz": 4.138, "gap_ev": {"r2scan": 4.426, "hse06": 5.511, "dielectric_dependent_pbe0": 6.195, "dielectric_dependent_pbe0_with_vibrations": 5.867}, "cations": {"Hf": {"anions_around": 6.344, "median_bond_angstrom": 2.102}, "Tb": {"anions_around": 7.25, "median_bond_angstrom": 2.37}}, "largest_force_left_ev_angstrom": 0.044, "structure_from_learned_potential": {"lattice_angstrom": [[11.208, 0.0, 0.0], [0.0, 11.208, 0.0], [0.0, 0.0, 11.208]], "sites_fractional": [["Hf", 0.1931, 0.236, 0.1309], ["Hf", 0.2404, 0.9577, 0.2969], ["Hf", 0.7934, 0.7797, 0.3026], ["O", 0.1989, 0.3, 0.2956], ["O", 0.3767, 0.7718, 0.7501], ["Tb", 0.6521, 0.4908, 0.2742], ["O", 0.2784, 0.6684, 0.0798], ["Hf", 0.3832, 0.7129, 0.9315], ["O", 0.5629, 0.7177, 0.8809], ["O", 0.7015, 0.7457, 0.6784], ["O", 0.8366, 0.4433, 0.7931], ["O", 0.2285, 0.8196, 0.9153], ["O", 0.5993, 0.4506, 0.082], ["Tb", 0.9056, 0.9279, 0.8102], ["O", 0.5347, 0.1508, 0.8941], ["O", 0.064, 0.6005, 0.9214], ["O", 0.1388, 0.0768, 0.2004], ["O", 0.4999, 0.7163, 0.0919], ["O", 0.9504, 0.7513, 0.7575], ["Hf", 0.3084, 0.2767, 0.6192], ["O", 0.7602, 0.6209, 0.4011], ["Hf", 0.9122, 0.2513, 0.0104], ["O", 0.7434, 0.8991, 0.951], ["O", 0.1092, 0.8455, 0.2012], ["O", 0.6317, 0.3743, 0.4622], ["Tb", 0.3235, 0.6243, 0.6298], ["Hf", 0.0006, 0.9816, 0.1287], ["Hf", 0.3912, 0.68, 0.2325], ["O", 0.2449, 0.1126, 0.6679], ["Hf", 0.0931, 0.0278, 0.5926], ["Hf", 0.6233, 0.6738, 0.5158], ["O", 0.2751, 0.5546, 0.2935], ["O", 0.0697, 0.1475, 0.0043], ["O", 0.4492, 0.9892, 0.6845], ["O", 0.5972, 0.4628, 0.8196], ["O", 0.1022, 0.0673, 0.4237], ["Hf", 0.0281, 0.7594, 0.5871], ["O", 0.035, 0.5077, 0.3693], ["O", 0.7726, 0.6344, 0.9244], ["Hf", 0.7186, 0.4615, 0.9444], ["Hf", 0.7023, 0.0771, 0.9391], ["O", 0.9918, 0.8703, 0.9927], ["O", 0.4479, 0.9071, 0.9084], ["O", 0.3751, 0.2147, 0.0942], ["Hf", 0.6726, 0.7539, 0.0376], ["Hf", 0.725, 0.0484, 0.2338], ["O", 0.2753, 0.4336, 0.5383], ["Hf", 0.3234, 0.397, 0.3637], ["O", 0.9478, 0.9262, 0.6045], ["O", 0.1802, 0.3914, 0.0434], ["Hf", 0.1218, 0.6737, 0.3341], ["O", 0.522, 0.6269, 0.3462], ["O", 0.0916, 0.9968, 0.7959], ["O", 0.6729, 0.9988, 0.7657], ["O", 0.0131, 0.3178, 0.8624], ["Hf", 0.11, 0.7327, 0.0296], ["Hf", 0.6046, 0.4166, 0.6507], ["O", 0.8372, 0.4213, 0.3047], ["O", 0.0408, 0.6262, 0.1703], ["O", 0.4747, 0.3615, 0.2667], ["O", 0.7183, 0.2699, 0.9858], ["O", 0.1699, 0.6689, 0.5135], ["O", 0.2819, 0.7803, 0.327], ["Hf", 0.882, 0.4998, 0.4738], ["O", 0.3031, 0.567, 0.8345], ["Hf", 0.5602, 0.1331, 0.7135], ["Hf", 0.5627, 0.2284, 0.3922], ["O", 0.0224, 0.1801, 0.6667], ["O", 0.569, 0.0495, 0.3259], ["O", 0.5844, 0.1125, 0.5358], ["O", 0.7028, 0.2567, 0.6956], ["O", 0.671, 0.8366, 0.4229], ["Hf", 0.9684, 0.4634, 0.1951], ["O", 0.1803, 0.869, 0.6312], ["Hf", 0.5529, 0.2763, 0.0985], ["Hf", 0.1309, 0.17, 0.8284], ["O", 0.0003, 0.2828, 0.18], ["Hf", 0.8255, 0.6243, 0.746], ["O", 0.6597, 0.2444, 0.2324], ["Hf", 0.5563, 0.8407, 0.7501], ["O", 0.956, 0.5908, 0.6101], ["O", 0.9045, 0.3363, 0.5416], ["O", 0.2822, 0.0829, 0.9013], ["Hf", 0.4159, 0.0427, 0.0196], ["O", 0.593, 0.0795, 0.0887], ["O", 0.5, 0.5552, 0.5907], ["Hf", 0.1637, 0.4624, 0.8872], ["O", 0.8606, 0.139, 0.8534], ["O", 0.815, 0.1323, 0.3626], ["O", 0.8849, 0.9331, 0.2537], ["O", 0.7545, 0.6534, 0.1719], ["O", 0.3905, 0.2466, 0.4547], ["O", 0.3539, 0.9853, 0.4288], ["O", 0.735, 0.5361, 0.6031], ["Hf", 0.2806, 0.9337, 0.7789], ["O", 0.3523, 0.9613, 0.1614], ["O", 0.8424, 0.0919, 0.0859], ["Hf", 0.5169, 0.9564, 0.4742], ["O", 0.9707, 0.7505, 0.4088], ["O", 0.5022, 0.7978, 0.569], ["O", 0.4677, 0.2916, 0.6829], ["Tb", 0.9728, 0.2184, 0.3811], ["O", 0.8775, 0.4283, 0.0452], ["O", 0.6845, 0.87, 0.184], ["Hf", 0.88, 0.2837, 0.7181], ["O", 0.2234, 0.3261, 0.7736]]}, "structure_after_r2scan": {"lattice_angstrom": [[10.972, -0.059, 0.193], [-0.059, 11.275, -0.053], [0.193, -0.053, 11.362]], "sites_fractional": [["Hf", 0.1937, 0.2191, 0.141], ["Hf", 0.2167, 0.9649, 0.2979], ["Hf", 0.7951, 0.783, 0.298], ["O", 0.2045, 0.2851, 0.3033], ["O", 0.38, 0.7689, 0.756], ["Tb", 0.659, 0.5003, 0.2662], ["O", 0.2759, 0.6631, 0.0803], ["Hf", 0.3833, 0.7125, 0.9348], ["O", 0.5663, 0.7234, 0.8805], ["O", 0.7055, 0.7464, 0.6739], ["O", 0.8513, 0.4445, 0.788], ["O", 0.2228, 0.8136, 0.9172], ["O", 0.6014, 0.4592, 0.0775], ["Tb", 0.9012, 0.9183, 0.8103], ["O", 0.535, 0.1481, 0.8863], ["O", 0.0651, 0.5897, 0.9323], ["O", 0.0914, 0.0882, 0.2275], ["O", 0.4994, 0.7195, 0.0918], ["O", 0.9572, 0.7425, 0.7537], ["Hf", 0.31, 0.2777, 0.6242], ["O", 0.7662, 0.6263, 0.3985], ["Hf", 0.9116, 0.2532, 0.0171], ["O", 0.7345, 0.9048, 0.9481], ["O", 0.1171, 0.8666, 0.1702], ["O", 0.6566, 0.377, 0.4622], ["Tb", 0.3208, 0.6189, 0.6421], ["Hf", 0.9933, 0.9842, 0.1151], ["Hf", 0.3893, 0.6739, 0.2306], ["O", 0.2518, 0.113, 0.667], ["Hf", 0.0999, 0.024, 0.6013], ["Hf", 0.6219, 0.6734, 0.5119], ["O", 0.2808, 0.5441, 0.296], ["O", 0.0726, 0.1393, 0.0098], ["O", 0.4501, 0.9847, 0.6901], ["O", 0.6132, 0.47, 0.8142], ["O", 0.103, 0.0477, 0.4318], ["Hf", 0.0288, 0.7597, 0.5828], ["O", 0.0388, 0.4971, 0.3697], ["O", 0.7775, 0.6366, 0.9214], ["Hf", 0.7295, 0.4649, 0.9437], ["Hf", 0.7017, 0.0821, 0.9338], ["O", 0.9751, 0.8576, 0.9906], ["O", 0.4392, 0.9085, 0.9197], ["O", 0.3753, 0.2423, 0.0719], ["Hf", 0.6747, 0.7568, 0.0343], ["Hf", 0.7143, 0.047, 0.2258], ["O", 0.2715, 0.4287, 0.5409], ["Hf", 0.3277, 0.3872, 0.3699], ["O", 0.9483, 0.9249, 0.6108], ["O", 0.1595, 0.3899, 0.0716], ["Hf", 0.1255, 0.6563, 0.3459], ["O", 0.5216, 0.6311, 0.3481], ["O", 0.0908, 0.9949, 0.7994], ["O", 0.68, 0.9995, 0.7607], ["O", 0.0192, 0.3171, 0.8751], ["Hf", 0.1028, 0.7324, 0.0335], ["Hf", 0.6044, 0.4151, 0.6515], ["O", 0.841, 0.4269, 0.2976], ["O", 0.0414, 0.6325, 0.1818], ["O", 0.4853, 0.3636, 0.2698], ["O", 0.7197, 0.2747, 0.9823], ["O", 0.1767, 0.6672, 0.517], ["O", 0.2723, 0.782, 0.3054], ["Hf", 0.8701, 0.4817, 0.4694], ["O", 0.3077, 0.5627, 0.8436], ["Hf", 0.5648, 0.1291, 0.7075], ["Hf", 0.5901, 0.227, 0.3927], ["O", 0.0323, 0.1803, 0.6723], ["O", 0.5574, 0.0501, 0.322], ["O", 0.5845, 0.1063, 0.5323], ["O", 0.7075, 0.256, 0.6927], ["O", 0.6675, 0.8383, 0.4161], ["Hf", 0.9875, 0.4588, 0.192], ["O", 0.1848, 0.8666, 0.6363], ["Hf", 0.553, 0.2866, 0.1019], ["Hf", 0.1313, 0.1688, 0.8316], ["O", 0.9906, 0.275, 0.1833], ["Hf", 0.8253, 0.6207, 0.7379], ["O", 0.6664, 0.2436, 0.2241], ["Hf", 0.5607, 0.8406, 0.7487], ["O", 0.9478, 0.5952, 0.5907], ["O", 0.9108, 0.3254, 0.5404], ["O", 0.2833, 0.0848, 0.8928], ["Hf", 0.4123, 0.0592, 0.0104], ["O", 0.5854, 0.0863, 0.0846], ["O", 0.4986, 0.5504, 0.5907], ["Hf", 0.1685, 0.4548, 0.9094], ["O", 0.8664, 0.141, 0.8532], ["O", 0.784, 0.1363, 0.368], ["O", 0.8812, 0.9426, 0.2522], ["O", 0.7544, 0.6601, 0.1685], ["O", 0.4078, 0.2528, 0.4625], ["O", 0.3459, 0.9707, 0.4192], ["O", 0.7338, 0.5359, 0.6004], ["Hf", 0.2801, 0.9284, 0.7845], ["O", 0.3069, 0.0447, 0.1613], ["O", 0.8341, 0.0921, 0.0799], ["Hf", 0.5105, 0.9538, 0.4696], ["O", 0.9853, 0.7617, 0.4047], ["O", 0.5027, 0.7973, 0.5704], ["O", 0.4706, 0.2883, 0.6886], ["Tb", 0.9692, 0.1923, 0.3692], ["O", 0.8806, 0.4302, 0.0519], ["O", 0.6825, 0.8708, 0.1807], ["Hf", 0.8858, 0.2827, 0.7175], ["O", 0.2303, 0.3257, 0.7838]]}, "run_times": ["r²SCAN and HSE06 on the channel in our DFT code, 2 runs (3 to 12 atoms): 24 to 45 s each on 16 vCPUs (AMD EPYC, Intel Xeon).", "melt, quench and vibrations of the glass with PET-MAD, 6 runs (106 atoms): 984 to 2,112 s each on 4 vCPUs (AMD EPYC, Intel Xeon).", "r²SCAN relaxation of the glass in our DFT code, 6 runs (106 atoms): 110 to 734 s each on 16 vCPUs (AMD EPYC).", "levels of the glass in our DFT code, once with HSE06 and twice with dielectric-dependent PBE0, 6 runs (106 atoms): 487 to 1,004 s each on 16 vCPUs (AMD EPYC, Intel Xeon).", "melt and quench of the film with PET-MAD, 16 runs (130 atoms): 1,144 to 5,688 s each on 4 vCPUs (AMD EPYC, Intel Xeon).", "relaxation of the sheet on the film with PET-MAD and D3, 16 runs (166 atoms): 250 to 602 s each on 4 vCPUs (AMD EPYC, Intel Xeon).", "r²SCAN+rVV10 relaxation of the stack in our DFT code, 16 runs (166 atoms): 117 to 175 s each on 16 vCPUs (AMD EPYC, Intel Xeon)."]}